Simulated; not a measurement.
{"formula": "Na4Ru(NO2)6·H2O", "space_group": "C2/c", "property": "Bader charges", "method": {"name": "r²SCAN, with Bader's analysis of the density", "program": "our DFT code", "known_error": "In our tests on over 100 crystals, our DFT code's and VASP's mean charges of an element differed by 0.01 e in the median, and by about 0.3 e at most, in perchlorates, where our DFT code's match a calculation with all the electrons."}, "notes": ["Sites are numbered by element in the order of the structure's list, and are given only where an element's atoms differ by 0.05 e or more.", "A Bader charge is not an oxidation state: in a salt it's usually smaller, and in an alloy it also counts how the atoms share the space.", "Our own script averages the atoms' charges, and gives any maximum of the density on a bond between two like atoms of a non-metal or metalloid to those atoms.", "The remaining notes are on the crystal's structure and ground state.", "The gap in r²SCAN is typically 20 to 30% too narrow, by our tests."], "values": {"mean_charges_e": {"Na": 0.9, "Ru": 1.3, "N": 0.44, "H": 0.63, "O": -0.68}, "charges_of_unlike_sites_e": {"O1": -1.27, "O2": -0.63, "O3": -0.62, "O4": -0.64, "O5": -0.66, "O6": -0.64, "O7": -0.6}, "mean_basin_volumes_Å3": {"Na": 8.7, "Ru": 12.7, "N": 7.4, "H": 1.8, "O": 16.0}}, "structure": {"cell": {"a": 7.886, "b": 12.771, "c": 12.166, "beta": 94.75}, "sites": [["Na", "8f", 0.1522, 0.1266, 0.378], ["Na", "8f", 0.2421, 0.4158, 0.3047], ["Ru", "4c", 0.25, 0.25, 0], ["N", "8f", 0.0225, 0.3252, 0.0171], ["N", "8f", 0.112, 0.1259, 0.9332], ["N", "8f", 0.2338, 0.191, 0.1563], ["H", "8f", 0.0082, 0.4393, 0.6869], ["O", "4e", 0, 0.5147, 0.25], ["O", "8f", 0.0426, 0.1165, 0.5539], ["O", "8f", 0.0466, 0.3848, 0.5541], ["O", "8f", 0.0562, 0.3079, 0.3996], ["O", "8f", 0.1557, 0.107, 0.1712], ["O", "8f", 0.1782, 0.0593, 0.8754], ["O", "8f", 0.2053, 0.2626, 0.7598]], "relaxed_in": "r²SCAN", "starting_structure": "a measured one from the Crystallography Open Database"}, "ground_state": {"method": "r²SCAN", "program": "our DFT code", "energy_above_hull_meV_per_atom": 100, "magnetic_order": "none"}, "run_times": {"this_property": ["Our DFT code, r²SCAN single point with Bader charges (52 atoms, 63 k-points): 26 s on 16 vCPUs (AMD EPYC)."]}}